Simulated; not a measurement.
{"formula": "FePt3O8", "space_group": "P6_3mc", "property": "plasma frequency and Fermi velocity", "method": {"name": "r²SCAN", "program": "The DFT code and BoltzTraP2 26.3.1", "known_error": "In our tests on 28 metals, its plasma frequencies missed the measured ones by 13% in the median and were mostly too high, most of all in the magnets Fe and FeSn, at 1.7 and 2.6 times the measured."}, "notes": ["BoltzTraP2 interpolated the bands from 384 irreducible k-points. The sums over the Fermi surface are at 300 K, without spin–orbit coupling. The plasma frequency is Drude's, unscreened. All electrons are taken to have one mean free path λ, which isn't calculated. Correlations that make electrons heavier are left out.", "These are the figures of the magnetic order that is given, and can change much with that order.", "The remaining notes are on the crystal's structure and ground state.", "Without a U, r²SCAN can turn an insulating oxide or halide with moments into a metal.", "r²SCAN can give a metal moments that are too large, or that the real one lacks, and can choose the wrong order."], "caution": "Some of these results are doubtful; see the notes after them.", "values": {"plasma_frequency_eV": 0.59, "rms_fermi_velocity_1e5_m_per_s": 1.06, "resistivity_times_mean_free_path_1e-16_ohm_m2": 156, "lowest_plasma_frequency_eV": 0.52, "highest_plasma_frequency_eV": 0.63, "resistivity_times_mean_free_path_along_best_axis_1e-16_ohm_m2": 139, "resistivity_times_mean_free_path_along_worst_axis_1e-16_ohm_m2": 209, "spin_polarisation_of_current_percent": 100}, "structure": {"cell": {"a": 6.112, "c": 8.683}, "sites": [["Fe", "2b", "1/3", "2/3", 0], ["Pt", "6c", 0.1678, 0.8322, 0.2964], ["O", "2a", 0, 0, 0.1852], ["O", "2b", "1/3", "2/3", 0.4096], ["O", "6c", 0.1625, 0.8375, 0.9113], ["O", "6c", 0.4769, 0.5231, 0.1676]], "relaxed_in": "r²SCAN", "starting_structure": "a calculated one from the Alexandria database"}, "ground_state": {"method": "r²SCAN", "program": "dft", "energy_above_hull_meV_per_atom": 94, "magnetic_order": "ferromagnetic"}, "notes_on_the_results": {"notes": ["The plasma frequency is 0.63 eV in the ab plane and 0.52 along c, with a root mean square of 0.59.", "The resistivity times λ is 139 × 10⁻¹⁶ Ω m² in the ab plane and 209 along c, with a harmonic mean of 156.", "The mean plasma frequency is 0.59 eV for the majority spin and 0.00 eV for the minority spin, which add in squares. In these sums the two spins have 0.14 and 0.00 states per eV and atom. With one relaxation time, the current's spin polarisation is 100%, in favour of the majority spin.", "In this method it has few carriers, whose number rests on a slight overlap of the bands, so these figures are only rough.", "The remaining notes are on the crystal's structure and ground state.", "The Fe ions lie on a symmetry axis and, by a rough count from the net moment, may have their d level partly filled. Uniform strains that split it led to no clearly lower state, but no run started from a Jahn–Teller distortion that alternates from ion to ion. So r²SCAN could have missed a gap that needs such a distortion, or an order of the orbitals or charges."]}, "run_times": {"this_property": ["r²SCAN single point with band energies, 7 runs (24 atoms, 384 k-points, spin-polarised): from 53 s (bands at 40 k-points) to 3.0 min (bands at 320 k-points) on 16 vCPUs (AMD EPYC), summing to 12 min.", "BoltzTraP2, band interpolation and Boltzmann transport, 4 runs (24 atoms, 8 bands): from 3 s (40 irreducible k-points) to 4 s (384 irreducible k-points) on 4 vCPUs (Intel Xeon), summing to 13 s.", "Together these used 3.3 vCPU-hours."]}}